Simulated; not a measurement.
{"formula": "Ti2Fe2Ni2GaAl", "space_group": "P-4m2", "property": "electric field gradients and quadrupole couplings", "method": {"name": "r²SCAN", "program": "our DFT code", "known_error": "In our tests on 74 crystals, none a known magnet or with a U, 83 quadrupole couplings lay typically 10% from the measured ones, but small ones can be far off, and in four salts with nearly degenerate d orbitals Fe's Mössbauer splittings were mostly 1.6 to 3 times too large."}, "notes": ["The gradients are for atoms at rest. Vzz is the tensor's principal value of largest size. A coupling is the size of eQVzz/h, for the isotope's tabulated quadrupole moment Q (Stone, IAEA, INDC(NDS)-0833, 2021). A site's number counts its element's sites in the structure's order.", "The gradient at Ni is less sure than the known error says. In our repeats of gradients over 0.3 × 10²¹ V/m² that passed our other checks, our DFT code's and VASP's sizes differed by over a quarter at 17 of 48 sites of Ni and 12 of 44 of Ir, against 4% of all others.", "The gradients are those of the magnetic state, whose order, uneven filling of the orbitals or slight distortion can give a site a gradient or an asymmetry that the structure's symmetry forbids. Where it makes a site's atoms differ, the largest is given. An NQR line leaves out the hyperfine field of that order, which would split it.", "The remaining notes are on the crystal's structure and ground state.", "r²SCAN puts the magnetic metals Cr, Fe and Co too low in energy beside many of their compounds, so one that has been made can seem unstable, most of all where that element is among its competing phases.", "r²SCAN can give a metal moments that are too large, or that the real one lacks, and can choose the wrong order."], "caution": "Some of these results are doubtful; see the notes after them.", "values": {"sites": {"Ti1": {"Vzz_1e21_V_per_m2": -1.14, "asymmetry": 0.0, "isotope": "49Ti", "quadrupole_coupling_size_MHz": 6.82, "highest_NQR_line_MHz": 1.46}, "Ti2": {"Vzz_1e21_V_per_m2": 1.05, "asymmetry": 0.0, "isotope": "49Ti", "quadrupole_coupling_size_MHz": 6.25, "highest_NQR_line_MHz": 1.34}, "Fe": {"Vzz_1e21_V_per_m2": -0.15, "asymmetry": 0.46}, "Ni": {"Vzz_1e21_V_per_m2": -0.59, "asymmetry": 0.87, "isotope": "61Ni", "quadrupole_coupling_size_MHz": 2.32, "highest_NQR_line_MHz": 1.3}, "Ga": {"Vzz_1e21_V_per_m2": 0.26, "asymmetry": 0.0, "isotope": "69Ga", "quadrupole_coupling_size_MHz": 1.09, "highest_NQR_line_MHz": 0.546}, "Al": {"Vzz_1e21_V_per_m2": 0.02}}}, "structure": {"cell": {"a": 4.139, "c": 5.84}, "sites": [["Ti", "1a", 0, 0, 0], ["Ti", "1c", 0.5, 0.5, 0.5], ["Fe", "2g", 0, 0.5, 0.2501], ["Ni", "2g", 0, 0.5, 0.7479], ["Ga", "1b", 0.5, 0.5, 0], ["Al", "1d", 0, 0, 0.5]], "relaxed_in": "r²SCAN", "starting_structure": "a calculated one from the Open Quantum Materials Database"}, "ground_state": {"method": "r²SCAN", "program": "our DFT code", "energy_above_hull_meV_per_atom": 27, "magnetic_order": "antiferromagnetic"}, "notes_on_the_results": {"notes": ["By Löwdin's projections, Al's p orbital along the axis of Vzz holds 0.95 electrons, and the two across it 0.94 each on average. These counts move charge from anions to cations, so they compare only between sites with like neighbours, and to about 0.03 electron. In our tests an imbalance of under 0.2 electron followed the gradient poorly.", "At Ti1, Ti2, Fe, Ni and Ga, a coarser mesh of k-points may change the gradient by up to a quarter, or by 0.04 × 10²¹ V/m² where it is small.", "At Al the asymmetry comes out as 0.00, with Vzz along c, and 27Al's coupling and highest NQR line as 0.088 and 0.026 MHz. Only Vzz is given as a value, and it shows only that the gradient is near zero, since in a metal so small a one may be mostly the k-mesh's noise.", "Where the asymmetry is near 1, Vzz's sign and axis say little."]}, "run_times": {"this_property": ["Our DFT code, r²SCAN single point with electric field gradients, 2 runs (8 atoms, spin-polarised): 1.7 min (1,792 k-points) and 3.1 min (3,920 k-points) on 16 vCPUs (AMD EPYC).", "Our DFT code, r²SCAN single point (8 atoms, 864 k-points, spin-polarised): 63 s on 16 vCPUs (AMD EPYC).", "Together these used 93 vCPU-minutes."]}}